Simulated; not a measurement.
{"formula": "CsAgPtF6", "space_group": "P312", "property": "spin–orbit splittings at the band edges", "method": {"name": "r²SCAN with spin–orbit coupling", "program": "dft", "known_error": "In our tests on 11 semiconductors with no atom heavier than tellurium, r²SCAN's split-off energies were typically 5% under the measured ones (in Carrier and Wei, arXiv:cond-mat/0403409), while its gaps are usually too narrow, and its spin splittings have had only one test against measurement (Sakano et al., arXiv:1205.3005)."}, "notes": ["The bands, and so the gap, were made self-consistent with spin–orbit coupling, with no atom moved.", "Coordinates of k are in the reciprocal axes of the conventional cell.", "The remaining notes are on the crystal's structure and ground state.", "r²SCAN puts Cu's and Ag's filled d levels too high, so such a compound's gap is typically 1 to 2 eV too narrow, and can close."], "structure": {"cell": {"a": 6.03, "c": 6.07}, "sites": [["Cs", "1a", 0, 0, 0], ["Ag", "1d", "1/3", "2/3", 0.5], ["Pt", "1f", "2/3", "1/3", 0.5], ["F", "6l", 0.4025, 0.0619, 0.6792]], "relaxed_in": "r²SCAN", "starting_structure": "a calculated one from the Alexandria database"}, "values": {"r²SCAN_gap_without_the_coupling_eV": 2.75, "r²SCAN_gap_with_the_coupling_eV": 2.69, "valence_top_at": "near k = (0.25, 0, 0)", "conduction_bottom_at": "near k = (0.67, −0.33, 0.08)", "valence_spin_splitting_meV": 40, "conduction_spin_splitting_meV": 50}, "ground_state": {"method": "r²SCAN", "program": "dft", "energy_above_hull_meV_per_atom": 27, "magnetic_order": "none"}, "notes_on_the_results": {"notes": ["Without the coupling, neither edge is a threefold level that lies clear of the other bands, so no split-off energy is given.", "Spins at the valence edge: the band's two branches lie 40 meV apart. The edge is a valley away from the k-points at which time reversal makes them meet, so it has no linear coefficient. Of such points the band comes nearest to the edge at Γ, 13 meV lower, near which its branches part by 2αk, with α of 0.08 eV Å across [0 0 1] and under 0.05 along it.", "Spins at the conduction edge: the band's two branches lie 50 meV apart, with their spins along [0 0 1]. The edge is a valley away from the k-points at which time reversal makes them meet, so it has no linear coefficient. Of such points the band comes nearest to the edge at L, 92 meV higher, near which its branches part by 2αk, with α of 0.14 eV Å roughly along [0 3 −1] and next to nothing across it."]}, "run_times": {"this_property": ["r²SCAN+SOC single point with band energies (9 atoms, 4×4×4 k-mesh, with a search for the band edges over many further k-points): 24 s on 16 vCPUs (Intel Xeon)."]}}